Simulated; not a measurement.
{"step": "Ir(C2H4)(Cp)* → Ir(Cp)* + C2H4*", "abbreviations": {"Cp": "cyclopentadienyl, C5H5"}, "face": "IrAl(110)", "about": "Part of a network of reactions for the thermal atomic layer deposition of IrAl on itself. The slab was cut from the crystal at rev-vdW-DF2's lattice (a = 3.006 Å), and is 6.5 Å thick, with its lowest 50% of atoms held and Al and Ir outermost. In rev-vdW-DF2 it had the lowest surface energy, by only 1 to 3%, of 8 endings of 5 low-index faces that aren't polar, each in its smallest cell, at chemical potentials midway between those of the film's equilibria with its two neighbouring solids. In rev-vdW-DF2's tests of this slab with Cl, CO and an adatom, a finer k-mesh than the energies' moved an energy of adsorption by up to 0.04 eV (2.2%), a wider cell (where the site was the same) by 0.02 eV (1.0%), and more held layers by 0.08 eV (4.1%), where the percentages are of those energies' mean size.", "method": "Plane-wave PAW DFT in our DFT code. rev-vdW-DF2 made the structures and vibrations, from starts that learned potentials proposed, and r²SCAN+rVV10, optB88-vdW and RPBE are single points on those structures. optB88-vdW is close kin to rev-vdW-DF2, so their agreement shows little, and RPBE has no dispersion, so it binds large fragments too weakly. A star marks what is adsorbed. Each fragment is alone in its cell on a clean face, where a film that grows is crowded and rough. Energies are electronic, with no zero-point energy unless they say so. The slab is Al32Ir32, with its lowest 32 atoms held, in a cell of 1.02 nm² by 25 Å, with a dipole correction. Its k-mesh is 2×2 shifted for structures and 3×3 for energies, which are extrapolated from a Gaussian smearing of 0.2 eV. Each energy had a search for lower electronic states. rev-vdW-DF2's also tested for a magnet, and the other methods have spin only where it found one. Wavenumbers are with the slab held still, so by the reduced mass the stretch of a bond to one of its atoms is too low, by up to about half where that atom is much the lighter. Reactants and products are each at their lowest found, and apart, from runs that aren't among those timed here. Atoms count as bonded within 1.22 times the sum of their covalent radii plus 0.1 Å, and hollows of different stacking aren't told apart.", "search": "The learned potential PET-MAD began 32 scans, and refined the lowest, which it also tried at 24 other places. Another learned potential climbed from 32 copies of the lowest tops. DFT tried 3 of the lowest paths, and a lower one may exist. Moves between sites and conformers are taken to be faster than the step. One calculator jumped between all these structures, which is the likely cause of any warning on its trajectory's energy.", "known_errors": ["Against 15 barriers of small molecules on Ru, Rh, Ir and NiAl, derived from measurements (three are those of functionals that match molecular beams, one of them RPBE), the mean absolute error was 0.41 eV (46% of the mean size) in rev-vdW-DF2, 0.50 (55%) in r²SCAN+rVV10, 0.35 (39%) in optB88-vdW and 0.16 (18%) in RPBE. On average rev-vdW-DF2 put the 7 from the gas 0.56 eV (77%) too low, the 5 splittings on the surface 0.29 eV (31%) too low and the 3 recombinations 0.28 eV (22%) too high. In rev-vdW-DF2, 29 differences between them of over 0.2 eV (0.87 on average) were 58% off, and 86% had the right sign. So rev-vdW-DF2 missed our pass mark (0.2 eV and 25%, with differences under 50% off and 85% right in sign). RPBE met it. Trends between faces are barely tested. No measured case had a halogen, a precursor or a large ligand, or was on Mo or a silicide.", "In all 26 whole reactions that were checked against tabulated enthalpies (of metal halides, carbonyls and RuO₄), all four methods put the way from the gaseous precursor to the film too far uphill, by a mean 1.6 to 1.9 eV a molecule (47% to 57% of the mean size). Their spread doesn't show this error, and how it's shared among the steps is unknown.", "A random 162 steps were searched again on PET-MAD alone, about three times as hard and from another seed. In rev-vdW-DF2 its top was over 0.1 eV lower (about 14% of a typical barrier) in 24, and that much higher in 11. Only 10 of the lower ones were converged saddles that lead to the products, and those were at most 0.5 eV lower.", "As a test of the program alone, VASP made r²SCAN+rVV10 single points on the same structures for 1099 steps of smaller fragments without spin. Its barriers differed from our DFT code's by a mean 0.004 eV (0.6% of their mean size), and by at most 0.03."], "outcome": "The top is a saddle that was converged on DFT's forces, with a negative curvature along its mode. DFT relaxations from its two sides gave the structures before and after it. Those could stop at 0.05 eV/Å, so either may be a shelf and no true minimum.", "top_above_the_reactants_eV": {"rev-vdW-DF2": 1.27, "r²SCAN+rVV10": 1.39, "optB88-vdW": 1.14, "RPBE": 0.99, "range": "0.40 eV, 33% of their mean size (0.25 eV without RPBE)"}, "reaction_energy_eV": {"rev-vdW-DF2": -0.39, "r²SCAN+rVV10": -0.42, "optB88-vdW": -0.46, "RPBE": -0.81, "range": "0.42 eV, 81% of their mean size (0.07 eV without RPBE)", "signs": "agree"}, "rates": {"about": "By transition-state theory, at kT/h over the highest in free energy of the top and the two sides, with no tunnelling, diffusion or count of equivalent paths. Where two fragments meet, a constant is per site, and is to be multiplied by both coverages. The adsorbate's atoms vibrate harmonically on a rigid slab, with imaginary modes and those under 50 cm⁻¹ raised to that, which understates the entropy of what is loosely bound.", "°C": [200, 300, 400], "forward": {"rev-vdW-DF2_zero_point_change_to_the_top_eV": -0.03, "rev-vdW-DF2_prefactor_over_the_top_at_300_°C_per_s": "1.1e+14", "log10_rate_constant_per_s": {"rev-vdW-DF2": [0.8, 3.2, 4.9], "r²SCAN+rVV10": [-0.5, 2.1, 3.9], "optB88-vdW": [2.1, 4.3, 5.8], "RPBE": [3.7, 5.6, 6.9], "range": [4.2, 3.5, 3.0], "range_without_RPBE": [2.6, 2.2, 1.9]}}, "backward": {"rev-vdW-DF2_zero_point_change_to_the_top_eV": -0.05, "rev-vdW-DF2_prefactor_over_the_top_at_300_°C_per_s": "2.1e+12", "log10_rate_constant_per_s": {"rev-vdW-DF2": [-4.8, -1.8, 0.4], "r²SCAN+rVV10": [-6.5, -3.1, -0.8], "optB88-vdW": [-4.2, -1.3, 0.8], "RPBE": [-6.4, -3.1, -0.8], "range": [2.3, 1.8, 1.6], "range_without_RPBE": [2.3, 1.8, 1.6]}}}, "in_rev-vdW-DF2": {"apart": {"Ir(C2H4)(Cp)*": "Ir to 2 Al and 2 Ir; C to 1 Ir (×2); C to 1 Al and 1 Ir", "Ir(Cp)*": "Ir to 2 Al and 2 Ir", "C2H4*": "C to 1 Ir (×2)"}, "along_the_path": {"before": {"eV_against_the_top_on_the_structures_mesh": -0.79, "parting_Ir1–C5_Å": 2.19, "bonded": "Ir to 2 Al and 2 Ir; C to 1 Ir; C to 1 Al"}, "top": {"eV_against_the_top_on_the_structures_mesh": 0.0, "parting_Ir1–C5_Å": 2.86, "bonded": "Ir to 2 Al and 2 Ir; C to 1 Ir"}, "after": {"eV_against_the_top_on_the_structures_mesh": -1.49, "parting_Ir1–C5_Å": 3.85, "bonded": "Ir to 2 Al and 2 Ir; C to 1 Ir (×2)"}}, "at_the_top": {"bonds_to_the_slab_Å": {"Ir1–Al(s)": [2.46, 2.46], "Ir1–Ir(s)": [2.83, 2.93], "C2–Ir(s)": [2.2]}, "own_bonds_Å": {"C2–C5": 1.43, "Ir1–C8": 2.27, "Ir1–C10": 2.27, "C8–C10": 1.44, "Ir1–C12": 2.28, "C10–C12": 1.44, "Ir1–C14": 2.25, "C12–C14": 1.43, "Ir1–C16": 2.25, "C8–C16": 1.42, "C14–C16": 1.45}, "bader_charge_e": -0.84, "bader_charges_e": {"Ir1": -0.68, "C2": -0.12, "C5": -0.1, "C8": -0.07, "C10": -0.09, "C12": -0.07, "C14": -0.1, "C16": -0.09}, "work_function_eV": {"clean": 5.22, "with_it": 3.99}, "d_band_centre_of_the_bonded_atoms_when_clean_eV": -1.69, "largest_move_of_a_slab_atom_Å": 0.18, "wavenumbers_cm-1": "298i 45 59 71 91 115 117 144 152 202 253 287 295 385 497 530 535 677 788 792 800 803 822 837 873 881 919 968 974 1003 1038 1043 1097 1130 1210 1243 1325 1331 1387 1390 1410 1431 2936 3016 3048 3086 3126 3135 3143 3158 3199", "structure_Å": "Ir1 0.00 0.00 1.78; C2 0.06 3.96 2.04; H3 0.78 4.78 2.19; H4 -0.94 4.23 2.42; C5 0.55 2.71 2.53; H6 1.63 2.55 2.58; H7 -0.05 2.19 3.26; C8 0.92 -1.34 3.36; H9 1.92 -1.75 3.26; C10 -0.29 -1.95 2.90; H11 -0.36 -2.92 2.41; C12 -1.39 -1.09 3.22; H13 -2.44 -1.28 3.00; C14 -0.86 0.07 3.86; H15 -1.44 0.90 4.25; C16 0.58 -0.09 3.95; H17 1.27 0.62 4.38; Al(s) 1.05 1.34 0.00; Al(s) -0.86 -1.32 -0.11; Ir(s) 1.81 -1.16 -0.21; Ir(s) -1.66 1.22 -0.17; Ir(s) 0.10 3.77 -0.15"}}, "run_times": ["a search for a fragment's poses with the learned potential PET-MAD (81 atoms): 796 s on 16 vCPUs (Intel Xeon).", "a search for a step's saddles with the learned potential PET-MAD (81 atoms): 1,650 s on 16 vCPUs (Intel Xeon).", "rev-vdW-DF2 search for a saddle and its ends in our DFT code, with the learned potential PET-MAD choosing the steps, 2 runs (81 atoms): 133 to 709 s each on 16 vCPUs (AMD EPYC).", "rev-vdW-DF2 relaxation of a slab in our DFT code (64 atoms): 18 s on 16 vCPUs (AMD EPYC).", "rev-vdW-DF2 single point on a slab in our DFT code, with a search for lower electronic states, 3 runs (64 to 81 atoms): 13 to 511 s each on 16 vCPUs (AMD EPYC, Intel Xeon).", "r²SCAN+rVV10 single point on a slab in our DFT code, with a search for lower electronic states, 2 runs (64 to 81 atoms): 79 to 223 s each on 16 vCPUs (AMD EPYC, Intel Xeon).", "optB88-vdW single point on a slab in our DFT code, with a search for lower electronic states, 2 runs (64 to 81 atoms): 30 to 37 s each on 16 vCPUs (AMD EPYC).", "RPBE single point on a slab in our DFT code, with a search for lower electronic states, 2 runs (64 to 81 atoms): 19 to 55 s each on 16 vCPUs (AMD EPYC).", "searches for saddles and their ends with a learned potential, and not DFT (81 atoms): 7 s on one shared H100.", "rev-vdW-DF2 force constants of an adsorbate by finite differences in our DFT code, 3 runs (81 atoms): 1,094 to 2,841 s each on 16 vCPUs (Intel Xeon)."]}